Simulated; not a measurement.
{"material": "amorphous SiO₂/largely crystalline HfO₂ with an oxide layer of 50% Mg and 50% Ti", "family": "dipole layers between amorphous silica and largely crystalline hafnia", "design": {"dopant": "Mg", "codopant": "Ti", "share": 50}, "added_cations_1e14_per_cm2": {"Mg": 3.63, "Ti": 3.63}, "method": "Learned potentials made this structure. NEP89 quenched the two films, and PET-MAD relaxed them, and then, with every mass set to 25 u, melted the middle of the stack at 5000 K, held it at 3200 K for 4.5 ps, cooled it to 1400 K in 9 ps and then to 100 K, and relaxed it. r²SCAN at 500 eV (PAW, Γ point, dipole correction) then relaxed it for up to 12 steps, towards 0.12 eV/Å. Atoms tagged 0 stayed where the potentials put them, and those tagged 2 moved as one body. The undoped stacks' and crystalline oxides' values were calculated beforehand in the DFT code, with the same PAW files. A threshold shift is the vacuum step of a blank, which is the same stack with a layer of HfO₂, less this stack's.", "check_against_measurements": "This method missed its check: for six elements, differences between mean shifts were 0.32 V off, where 0.25 was allowed and predicting no change gives 0.44. That supports a large change's direction, and not its size. The other quantities are unchecked. Measured with Ti alone, in other stacks: about +0.25 V for 1 nm of its oxide (Maeng et al., Applied Physics Letters 96, 082905, 2010).", "limits": "There is no silicon channel, gate metal or fixed charge, and the layer was put at the interface by hand. The potentials have no explicit long-range electrostatics. PET-MAD's energies favour large dipoles more than r²SCAN's do, so it probably exaggerates differences between layers. The slab's free faces can set its gap. The melt's height is fixed by an assumed volume for each oxide, which the added thickness mostly repeats.", "note": "This is one small glass. Its step scatters from glass to glass by 0.6 to 1.2 V, depending on the layer, so only the mean of many is a prediction. A state's shares are as the DFT code divides it among the atoms, and another division would give other shares.", "zero_of_the_shifts": "The blank only adds HfO₂ to HfO₂, which should shift nothing, yet its vacuum step lies 0.26 ± 0.05 V from that of the stack with no layer, for an unknown cause. So the zero of these shifts is unsure by about that much, and those from the blank were mostly more negative than the measured ones. This layer's mean shift is negative from the blank and positive from the stack with no layer, so the calculation doesn't show which way it moves a threshold.", "threshold_shift_of_all_cells_V": {"mean": -0.203, "standard_error": 0.084, "cells": 128, "mean_from_the_stack_with_no_layer": 0.062}, "r2SCAN": {"vacuum_step_hafnia_less_silica_eV": -0.304, "slab_gap_eV": 3.167, "highest_filled_state_shares": {"O": 0.94, "Si": 0.0, "Hf": 0.05, "Mg": 0.01, "Ti": 0.0}, "lowest_empty_state_shares": {"O": 0.22, "Si": 0.01, "Hf": 0.0, "Mg": 0.0, "Ti": 0.76}, "threshold_shift_V": -0.492, "largest_force_left_eV_per_angstrom": 0.055, "dopants": {"Mg": {"effective_coordination_number": 4.6, "oxygen_bond_angstrom": 2.029, "share_of_its_oxygens_on_Si": 0.29, "share_of_its_oxygens_on_Hf": 0.71}, "Ti": {"effective_coordination_number": 4.1, "oxygen_bond_angstrom": 1.847, "share_of_its_oxygens_on_Si": 0.29, "share_of_its_oxygens_on_Hf": 0.53}}, "Si_O_Si_bridges": 42, "oxygens_on_one_Si": 12, "O_O_bonds": 0}, "structure_from_the_learned_potentials": {"cell_angstrom": [10.5, 10.5, 28.0], "elements": "O Si O O Si O O O Si O O O Si Si O O Si O O Si Si Si O O O O O O O Si Si O O Si O Si Si O Si O O O O O O O Si O O Si O Si O Si O Si O O O Si O O O Si O O Si Si O O O O O O Hf O O Hf O Hf O Hf O O Hf O O O O O O Hf O O Hf Hf O O Hf O Hf O O O O O O Hf Hf Hf O Hf O Hf Hf O Hf O O O O Hf O O O Hf Hf O O Hf O O O Hf O O Hf O O O Hf O O O O Mg O O Mg Ti O O O O O O O Mg O O Ti Mg Ti Ti", "tags": "11101001111001111000000001101101110011010000100011111010011010010000101122212222121121212211212111112211211111222112112211221221122212111222122111111111111111111111", "positions_angstrom": [[9.89, 6.312, 11.795], [9.538, 9.358, 12.103], [6.001, 6.188, 9.098], [5.727, 4.44, 7.336], [4.692, 8.465, 11.734], [9.86, 3.636, 5.936], [4.069, 10.345, 7.675], [7.802, 7.456, 10.458], [1.98, 2.733, 10.304], [6.819, 3.742, 9.64], [7.682, 5.615, 12.61], [3.89, 1.062, 5.333], [5.192, 7.603, 6.121], [5.826, 0.811, 11.16], [1.355, 6.874, 10.218], [3.335, 5.664, 8.993], [1.732, 5.725, 9.134], [2.062, 2.992, 5.685], [9.553, 6.292, 6.094], [6.739, 4.906, 8.494], [4.602, 10.347, 6.13], [10.162, 10.208, 6.562], [0.714, 2.523, 7.873], [4.682, 3.587, 5.248], [3.867, 2.398, 7.591], [8.524, 8.252, 12.802], [2.526, 3.178, 11.787], [0.279, 1.008, 5.765], [8.809, 2.092, 9.039], [8.441, 8.581, 9.421], [3.622, 2.554, 5.972], [3.266, 8.977, 12.263], [5.113, 1.532, 12.408], [8.318, 6.892, 11.901], [6.201, 0.14, 6.297], [4.479, 6.776, 8.964], [5.443, 7.434, 14.593], [0.623, 1.783, 10.302], [4.22, 1.172, 8.617], [3.063, 1.662, 9.715], [7.399, 4.626, 5.36], [4.439, 8.884, 5.423], [8.222, 4.952, 7.808], [5.248, 6.187, 5.326], [5.493, 1.042, 9.569], [1.017, 6.368, 7.802], [5.783, 4.693, 5.744], [9.318, 7.638, 8.43], [1.857, 6.348, 12.717], [0.84, 7.081, 11.715], [5.758, 9.698, 11.412], [5.414, 10.258, 15.44], [9.426, 0.057, 13.144], [8.778, 4.847, 6.261], [7.311, 1.564, 11.207], [7.301, 9.563, 6.8], [8.658, 9.953, 6.021], [1.476, 4.198, 9.67], [6.588, 0.866, 15.19], [10.303, 7.266, 7.186], [8.994, 3.629, 11.088], [10.142, 0.188, 8.116], [4.367, 7.405, 7.491], [7.95, 2.743, 10.236], [7.586, 9.566, 8.403], [0.325, 8.695, 6.532], [10.347, 1.604, 8.884], [0.586, 2.57, 6.257], [0.346, 3.903, 13.379], [6.732, 8.081, 6.398], [9.185, 9.565, 10.522], [4.413, 7.73, 10.285], [8.71, 9.574, 20.737], [5.211, 6.851, 20.936], [1.712, 8.326, 22.322], [1.76, 0.876, 13.363], [3.453, 1.93, 22.746], [10.457, 0.489, 21.216], [5.204, 4.322, 20.74], [10.458, 5.738, 21.223], [5.163, 10.489, 17.071], [5.213, 8.325, 22.327], [3.453, 2.932, 18.822], [0.583, 8.963, 14.865], [6.959, 0.487, 21.223], [3.461, 5.515, 19.073], [6.956, 1.927, 22.751], [6.982, 3.0, 18.928], [10.461, 9.621, 22.689], [1.709, 6.851, 20.934], [10.417, 0.267, 19.048], [8.757, 4.174, 18.602], [1.707, 1.602, 20.93], [6.531, 6.431, 15.259], [8.705, 3.074, 22.327], [10.468, 1.569, 17.387], [8.534, 2.816, 13.572], [10.494, 5.463, 19.149], [5.206, 4.109, 18.646], [4.788, 5.085, 16.87], [1.705, 3.073, 22.323], [6.964, 9.621, 22.699], [1.834, 7.93, 17.348], [5.893, 3.608, 14.416], [3.46, 7.181, 22.746], [3.516, 0.054, 19.058], [1.694, 5.403, 17.048], [3.313, 6.594, 17.143], [7.044, 1.573, 17.455], [2.237, 9.589, 13.867], [10.457, 1.926, 22.747], [3.458, 5.738, 21.221], [8.71, 6.852, 20.935], [1.666, 4.139, 18.614], [1.557, 9.382, 18.634], [8.708, 1.604, 20.934], [9.37, 9.763, 15.222], [1.694, 0.217, 17.165], [3.463, 9.624, 22.698], [10.462, 7.179, 22.75], [8.924, 5.553, 17.09], [8.68, 9.307, 18.603], [5.216, 9.572, 20.741], [5.209, 1.6, 20.937], [1.644, 2.697, 17.102], [8.712, 8.325, 22.324], [6.958, 5.737, 21.224], [10.326, 8.25, 18.839], [8.818, 8.171, 16.599], [3.458, 0.488, 21.22], [6.948, 4.37, 22.701], [1.715, 9.572, 20.736], [6.947, 0.268, 19.071], [5.205, 3.075, 22.326], [6.902, 5.545, 18.835], [10.207, 1.047, 15.416], [3.314, 1.508, 17.36], [8.699, 4.324, 20.743], [6.962, 7.177, 22.752], [1.705, 4.322, 20.74], [7.376, 6.75, 17.035], [10.45, 4.369, 22.697], [3.454, 4.372, 22.698], [8.678, 2.7, 17.094], [4.323, 8.026, 18.276], [10.445, 1.79, 13.658], [3.686, 2.066, 15.412], [0.555, 8.655, 12.105], [3.448, 1.889, 13.403], [9.038, 4.262, 12.77], [3.191, 4.258, 14.252], [10.426, 2.992, 18.888], [3.981, 10.16, 14.691], [3.982, 7.239, 15.279], [8.662, 0.132, 17.085], [6.902, 8.292, 18.412], [5.358, 7.539, 12.936], [6.727, 2.076, 13.619], [5.314, 2.64, 17.126], [6.141, 8.842, 15.15], [5.257, 9.392, 18.74], [0.132, 6.719, 17.544], [4.62, 3.703, 15.504], [2.018, 4.538, 13.025]]}, "structure_after_r2SCAN": {"cell_angstrom": [10.5, 10.5, 28.0], "elements": "O Si O O Si O O O Si O O O Si Si O O Si O O Si Si Si O O O O O O O Si Si O O Si O Si Si O Si O O O O O O O Si O O Si O Si O Si O Si O O O Si O O O Si O O Si Si O O O O O O Hf O O Hf O Hf O Hf O O Hf O O O O O O Hf O O Hf Hf O O Hf O Hf O O O O O O Hf Hf Hf O Hf O Hf Hf O Hf O O O O Hf O O O Hf Hf O O Hf O O O Hf O O Hf O O O Hf O O O O Mg O O Mg Ti O O O O O O O Mg O O Ti Mg Ti Ti", "tags": "11101001111001111000000001101101110011010000100011111010011010010000101122212222121121212211212111112211211111222112112211221221122212111222122111111111111111111111", "positions_angstrom": [[9.849, 6.444, 11.642], [9.541, 9.451, 12.006], [5.997, 6.184, 9.1], [5.727, 4.44, 7.336], [4.666, 8.584, 11.592], [9.86, 3.636, 5.936], [4.069, 10.345, 7.675], [7.726, 7.532, 10.436], [1.996, 2.744, 10.333], [6.824, 3.761, 9.641], [7.699, 5.725, 12.614], [3.89, 1.062, 5.333], [5.192, 7.603, 6.121], [5.858, 0.894, 11.051], [1.404, 6.927, 10.162], [3.349, 5.65, 8.992], [1.746, 5.731, 9.126], [2.062, 2.992, 5.685], [9.553, 6.292, 6.094], [6.739, 4.906, 8.494], [4.602, 10.347, 6.13], [10.162, 10.208, 6.562], [0.714, 2.523, 7.873], [4.682, 3.587, 5.248], [3.867, 2.398, 7.591], [8.534, 8.364, 12.744], [2.514, 3.203, 11.824], [0.279, 1.008, 5.765], [8.82, 2.115, 9.016], [8.43, 8.59, 9.398], [3.622, 2.554, 5.972], [3.245, 9.072, 12.13], [5.077, 1.656, 12.215], [8.29, 6.996, 11.87], [6.201, 0.14, 6.297], [4.479, 6.776, 8.964], [5.346, 7.765, 14.38], [0.631, 1.792, 10.301], [4.22, 1.172, 8.617], [3.083, 1.662, 9.738], [7.399, 4.626, 5.36], [4.439, 8.884, 5.423], [8.222, 4.952, 7.808], [5.248, 6.187, 5.326], [5.563, 1.126, 9.459], [1.017, 6.368, 7.802], [5.783, 4.693, 5.744], [9.318, 7.638, 8.43], [1.767, 6.481, 12.673], [0.804, 7.185, 11.615], [5.75, 9.792, 11.281], [5.352, 10.58, 15.17], [9.354, 0.216, 12.942], [8.778, 4.847, 6.261], [7.342, 1.632, 11.177], [7.301, 9.563, 6.8], [8.658, 9.953, 6.021], [1.486, 4.211, 9.689], [6.482, 1.227, 14.952], [10.303, 7.266, 7.186], [9.034, 3.715, 11.036], [10.142, 0.188, 8.116], [4.367, 7.405, 7.491], [7.995, 2.803, 10.217], [7.586, 9.566, 8.403], [0.325, 8.695, 6.532], [10.347, 1.604, 8.884], [0.586, 2.57, 6.257], [0.328, 3.996, 13.325], [6.732, 8.081, 6.398], [9.195, 9.603, 10.43], [4.386, 7.818, 10.181], [8.592, 9.967, 20.431], [5.092, 7.244, 20.63], [1.593, 8.718, 22.016], [1.683, 0.808, 13.171], [3.334, 2.322, 22.44], [10.339, 0.882, 20.91], [5.085, 4.715, 20.433], [10.339, 6.131, 20.917], [5.061, 10.792, 16.777], [5.094, 8.718, 22.02], [3.342, 3.298, 18.529], [0.465, 9.103, 14.7], [6.84, 0.88, 20.917], [3.325, 5.894, 18.756], [6.838, 2.32, 22.445], [6.866, 3.37, 18.6], [10.342, 10.013, 22.383], [1.59, 7.244, 20.628], [10.312, 0.636, 18.738], [8.652, 4.506, 18.311], [1.589, 1.994, 20.624], [6.346, 6.751, 15.116], [8.586, 3.467, 22.021], [10.365, 1.918, 17.084], [8.461, 2.962, 13.49], [10.376, 5.835, 18.842], [5.082, 4.447, 18.356], [4.673, 5.417, 16.59], [1.587, 3.466, 22.017], [6.845, 10.014, 22.393], [1.762, 8.283, 17.092], [5.721, 3.942, 14.018], [3.342, 7.574, 22.44], [3.411, 0.43, 18.749], [1.557, 5.767, 16.748], [3.19, 6.919, 16.863], [6.946, 1.91, 17.148], [2.213, 9.569, 13.78], [10.339, 2.319, 22.441], [3.34, 6.131, 20.915], [8.591, 7.244, 20.629], [1.537, 4.509, 18.317], [1.46, 9.752, 18.344], [8.589, 1.997, 20.628], [9.283, 9.996, 15.007], [1.612, 0.556, 16.854], [3.344, 10.016, 22.391], [10.343, 7.572, 22.444], [8.778, 5.876, 16.814], [8.577, 9.669, 18.336], [5.097, 9.965, 20.435], [5.09, 1.993, 20.631], [1.533, 3.049, 16.816], [8.593, 8.718, 22.018], [6.839, 6.129, 20.918], [10.23, 8.623, 18.539], [8.694, 8.476, 16.374], [3.339, 0.88, 20.914], [6.83, 4.762, 22.394], [1.596, 9.965, 20.43], [6.825, 0.646, 18.772], [5.086, 3.468, 22.019], [6.773, 5.922, 18.58], [10.149, 1.268, 15.164], [3.196, 1.87, 17.069], [8.581, 4.717, 20.436], [6.844, 7.57, 22.445], [1.587, 4.715, 20.434], [7.243, 7.084, 16.852], [10.332, 4.762, 22.39], [3.335, 4.765, 22.391], [8.58, 3.03, 16.791], [4.244, 8.365, 17.957], [10.478, 1.873, 13.393], [3.531, 2.429, 15.092], [0.556, 8.759, 12.0], [3.408, 1.739, 13.231], [9.04, 4.375, 12.734], [3.053, 4.834, 14.301], [10.314, 3.351, 18.593], [3.937, 10.531, 14.392], [3.82, 7.763, 14.975], [8.526, 0.456, 16.793], [6.797, 8.664, 18.174], [5.365, 7.649, 12.74], [6.61, 2.378, 13.371], [5.189, 2.959, 16.827], [6.097, 9.189, 14.804], [5.149, 9.743, 18.462], [0.008, 7.09, 17.239], [4.536, 4.011, 15.22], [1.988, 4.684, 12.987]]}, "run_times": ["melt and quench of 2 cells with the learned potential PET-MAD, 64 runs (164 atoms): 3,174 to 5,339 s each on 4 vCPUs (AMD EPYC, Intel Xeon).", "r²SCAN relaxation, 128 runs (164 atoms): 105 to 850 s each on 16 vCPUs (AMD EPYC, Intel Xeon).", "HSE06 single point, 4 runs (164 atoms): 424 to 1,184 s each on 16 vCPUs (AMD EPYC, Intel Xeon)."]}